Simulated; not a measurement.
{"formula": "MgMn2O4", "space_group": "Cm", "property": "surface energy and band edges", "of": {"face": "(1 0 0)", "terminations": ["half a plane of Mg, with 2 O at 0.90 Å beneath it as cut", "half a plane of Mg, with O at 0.85 Å beneath it as cut"]}, "method": {"name": "r²SCAN+U (U = 1.7 eV on Mn) on a slab, with HSE06 for the band edges that are marked so", "program": "dft"}, "notes": ["The cut leaves half of one plane on each side, and a face that ends in a whole plane can have very different values.", "The cut breaks 8.3 Mg–O (1.96 to 2.05 Å) and 8.3 Mn–O (1.89 to 1.97 Å) bonds per nm², for the two new faces together.", "The slab's two sides differ, so its energy and stress are their means, and any pair of numbers is in the order of the terminations.", "The slab is bare and stoichiometric. A learned potential (PET-OMat) chose its cut and starting positions, from which r²SCAN+U relaxed it, with its middle held.", "The remaining notes are on the crystal's structure and ground state.", "In our tests on oxides, the gap in r²SCAN with a U missed measured ones by 0.5 eV on average, and was about as often too wide as too narrow.", "r²SCAN+U can choose the wrong magnetic order, or give one to a crystal that really has none."], "caution": "Some of these results are doubtful; see the notes after them.", "structure": {"cell": {"a": 10.19, "b": 6.014, "c": 6.002, "beta": 125.16}, "sites": [["Mg", "2a", 0, 0, 0], ["Mg", "2a", 0.3756, 0, 0.6034], ["Mn", "2a", -0.0001, 0, 0.5021], ["Mn", "2a", 0.6223, 0, 0.3965], ["Mn", "4b", 0.2491, 0.2497, 0.0013], ["O", "2a", 0.2278, 0, 0.714], ["O", "2a", 0.2447, 0, 0.2005], ["O", "2a", 0.7564, 0, 0.8075], ["O", "2a", 0.773, 0, 0.2867], ["O", "4b", 0.0136, 0.2249, 0.7494], ["O", "4b", 0.4838, 0.2796, 0.2508]], "relaxed_in": "r²SCAN+U (U = 1.7 eV on Mn)", "starting_structure": "a calculated one from the Alexandria database", "slab": {"atoms": 140, "thickness_A": 20.8, "surface_cell": {"a": 6.01, "b": 12.0, "gamma": 90.0}}}, "values": {"mean_surface_energy_J_per_m2": null, "ionisation_energy_eV": null, "electron_affinity_eV": null}, "ground_state": {"method": "r²SCAN+U", "program": "dft", "energy_above_hull_meV_per_atom": 18, "magnetic_order": "antiferromagnetic"}, "notes_on_the_results": {"notes": ["The slab, or the cell that it's set against, may not have kept the crystal's state of spins and orbitals, since the slab has under a quarter of that cell's gap. So its figures are unreliable, and none is given as a value.", "In the slab's middle, the orbitals that have a U started from the crystal's own filling. Near its faces they went on from a thinner slab's, which had started from that too. The free atoms were slightly shaken. Some or all of the outer Mn ions ended in another filling than the crystal's. The outer ions' other fillings weren't searched, and one may lie lower.", "The remaining notes are on the crystal's structure and ground state.", "The crystal lies 18 meV per atom above another structure of this formula, a measured one (COD 1528844) in space group I4_1/amd."], "on_the_method": {"known_error": "None applies, since it gives no value."}}, "run_times": {"this_property": ["The learned potential PET-OMat, first guess at the structure, which DFT may not use (28 atoms): 10 s on 4 vCPUs (Intel Xeon).", "The learned potential PET-OMat, screening and relaxations of candidate slabs, 4 runs: from 2.5 min (at most 96 atoms, 1 face) to 5.3 min (at most 200 atoms, 6 faces) on 16 vCPUs (AMD EPYC), summing to 16 min.", "r²SCAN+U single point, 30 runs (spin-polarised): from 26 s (28 atoms, 120 k-points) to 26 min (84 atoms, 60 k-points, cell with vacuum) on 16 vCPUs, summing to 3.5 h.", "r²SCAN+U single point, 10 runs (140 atoms, spin-polarised, cell with vacuum): from 11 min (60 k-points) to 38 min (50 k-points) on 32 vCPUs, summing to 3.9 h.", "r²SCAN+U relaxation in a fixed cell, 19 runs (spin-polarised): from 1.8 min (28 atoms, 105 k-points, 7 steps) to 22 min (140 atoms, 12 k-points, cell with vacuum, 7 steps) on 16 vCPUs, summing to 2.6 h.", "r²SCAN+U relaxation in a fixed cell, 3 runs (140 atoms, spin-polarised, cell with vacuum): from 22 min (18 k-points, 13 steps) to 34 min (28 k-points, 8 steps) on 32 vCPUs (Intel Xeon), summing to 87 min.", "HSE06 single point with band energies (28 atoms, 24 k-points, bands at 1 k-point, spin-polarised): 64 s on 16 vCPUs (AMD EPYC).", "r²SCAN+U single point with band energies (28 atoms, 24 k-points, bands at 1 k-point, spin-polarised): 40 s on 4 vCPUs (Intel Xeon).", "r²SCAN+U single point with band energies, 5 runs (spin-polarised): from 24 s (28 atoms, 64 k-points, bands at 1 k-point) to 35 min (140 atoms, 15 k-points, bands at 22 k-points, cell with vacuum) on 16 vCPUs, summing to 89 min.", "r²SCAN+U single point with band energies, 2 runs (140 atoms, spin-polarised, cell with vacuum): 17 min (45 k-points, bands at 17 k-points) and 31 min (60 k-points, bands at 22 k-points) on 32 vCPUs (Intel Xeon).", "HSE06 single point, unfinished, 2 runs (84 atoms, 8 k-points, spin-polarised, cell with vacuum): 13 h each on 32 vCPUs (Intel Xeon).", "HSE06 single point, 4 runs (84 atoms, 6 k-points, spin-polarised, cell with vacuum): 64 min to 3.0 h each on 32 vCPUs, summing to 8.9 h.", "Together these used 1407 vCPU-hours.", "These runs were for 7 cuts of its faces together."]}}